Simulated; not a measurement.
{"formula": "Sc2CrC3", "space_group": "Pbam", "property": "orbital make-up of the electronic states", "method": {"name": "r²SCAN, with Löwdin's projections of the states", "program": "our DFT code", "known_error": "In our tests on 61 crystals, our DFT code and VASP agreed within 0.05 eV on a centre and 1 point on a share nine times in ten, but another choice of orbitals often changes a share by 10 to 60% of itself, and typically moves a centre by 0.1 eV, or by 0.3 for an early metal's d and 0.7 for a metal's p."}, "notes": ["Our DFT code projects the states on free atoms' orbitals, made orthogonal by Löwdin's method, and our own script averages over energy, so counts and shares are approximate.", "A shell's centre is the mean energy of the middle 80% of its filled states, over all its element's atoms, and its marks are the means around their 10% and 90% points. Its count includes its share of the bonds, so a formally empty shell has one too.", "Energies are from the Fermi level, and states are counted down to −17 eV. A shell may have gaps between its marks, so its centre is a mean and needn't be a level. Weight in a distant band can pull a mark far out, and the centre too.", "Densities of states are of both spins, and are converged to about 5%, except beside narrow peaks and in dips. Those at the Fermi level are averaged over about 0.1 eV, so beside a steep edge they take in its tail.", "The rest of the states lies in shells that aren't named, such as most elements' outer s, or in no orbital, as between the atoms. Most metals' empty p shells aren't projected on, so their neighbours' counts and shares take in part of that weight.", "The d shell of Sc is wide enough to take in part of the neighbours' states, so its weight in the filled states and at the Fermi level can be too high.", "The remaining notes are on the crystal's structure and ground state.", "r²SCAN can give a metal moments that are too large, or that the real one lacks, and can choose the wrong order."], "values": {"filled_shells": {"Sc 3d": {"electrons_per_atom": 1.8, "centre_eV": -3.08, "lower_mark_eV": -8.9, "upper_mark_eV": -0.5}, "Cr 3d": {"electrons_per_atom": 5.0, "centre_eV": -2.77, "lower_mark_eV": -6.8, "upper_mark_eV": -0.5}, "C 2p": {"electrons_per_atom": 3.3, "centre_eV": -4.03, "lower_mark_eV": -7.6, "upper_mark_eV": -1.6}}, "states_at_the_fermi_level_per_eV_per_atom": 0.34, "mean_states_per_eV_per_atom_in_ranges_from_the_fermi_level": {"−1.5 to 0 eV": 0.41, "−0.3 to 0 eV": 0.35, "0 to 0.3 eV": 0.36, "0 to 1.5 eV": 0.43}, "shares_at_the_fermi_level_percent": {"Cr 3d": 44, "Sc 3d": 34, "C 2p": 18, "the rest": 4}, "states_at_the_fermi_level_per_eV_per_atom_of_its_element": {"Sc 3d": 0.34, "Cr 3d": 0.89, "C 2p": 0.12}}, "structure": {"cell": {"a": 5.771, "b": 14.095, "c": 3.284}, "sites": [["Sc", "2a", 0, 0, 0], ["Sc", "2d", 0, 0.5, 0.5], ["Sc", "4g", 0.1242, 0.3129, 0], ["Cr", "4h", 0.2013, 0.1539, 0.5], ["C", "4g", 0.1819, 0.5919, 0], ["C", "4h", 0.1053, 0.7784, 0.5], ["C", "4h", 0.1376, 0.8825, 0.5]], "relaxed_in": "r²SCAN", "starting_structure": "a measured one from the Crystallography Open Database"}, "ground_state": {"method": "r²SCAN", "program": "our DFT code", "energy_above_hull_meV_per_atom": 0, "magnetic_order": "ferromagnetic"}, "notes_on_the_results": {"notes": ["Within 1.5 eV of the Fermi level the density of states, per eV and atom and averaged over about 0.1 eV, is highest (0.56) at +1.45 eV. Within 1.5 eV of the Fermi level it is lowest (0.33) at −0.90 eV."]}, "run_times": {"this_property": ["Our DFT code, r²SCAN single point with density of states (24 atoms, 198 k-points, 1,200-point k-mesh for the density of states, spin-polarised): 2.1 min on 16 vCPUs (AMD EPYC)."]}}